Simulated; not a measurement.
{"formula": "Rb2Ni3RhF12", "space_group": "R-3m", "property": "relaxed structure and formation energy", "method": {"name": "r²SCAN+U (U = 2.4 eV on Ni)", "program": "dft", "known_error": "On oxides and halides with a U in our tests, it missed measured formation enthalpies by 0.03 eV per atom and volumes by 1% on average. Its competing phases and elements may have used any of our builds. Put on one zero, their energies agreed within 0.13 meV per atom in nine of ten, but about one magnetic run in fifty ended in another state."}, "notes": ["A learned potential took the relaxation's first steps, and DFT finished it. No distortion of lower symmetry was looked for, except any that an order of spins or orbitals brings, so the crystal may be unstable against one.", "The hull is built from a list of measured and predicted phases of these elements, in the same method. Most of those were relaxed by a learned potential and then loosely by DFT, which in a few left the potential's cell as it was.", "The energies of the metals with a U, and of O₂, F₂ and Cl₂, each have a shift that is fitted to measured formation enthalpies.", "In our tests on fluorides of Cr and Co, the method favoured the metal's higher valence by about 0.2 eV per metal atom, which bears on the energy above the hull.", "The states at the Fermi level are averaged over about 0.1 eV.", "A label such as F1 counts that element's sites, in the structure's order.", "The formation energy is relative to bcc Rb, Ni's fitted energy, fcc Rh and F₂'s fitted energy.", "Our list of phases has no other structure of this formula, so none was compared.", "r²SCAN+U can choose the wrong magnetic order, or give one to a crystal that really has none."], "caution": "Some of these results are doubtful; see the notes after them.", "structure": {"cell": {"a": 7.167, "c": 18.069}, "sites": [["Rb", "6c", 0, 0, 0.3883], ["Ni", "9d", 0.5, 0, 0.5], ["Rh", "3a", 0, 0, 0], ["F", "18h", 0.1335, 0.8665, 0.9433], ["F", "18h", 0.1319, 0.8681, 0.1886]], "relaxed_in": "r²SCAN+U (U = 2.4 eV on Ni)", "before_relaxation": {"source": "a calculated one from the Alexandria database", "space_group": "R-3m", "cell": {"a": 7.271, "c": 18.43}, "sites": [["Rb", "6c", 0, 0, 0.3908], ["Ni", "9d", 0.5, 0, 0.5], ["Rh", "3a", 0, 0, 0], ["F", "18h", 0.1325, 0.8675, 0.9437], ["F", "18h", 0.1328, 0.8672, 0.1898]]}}, "values": {"formation_energy_eV_per_atom": -2.342, "energy_above_hull_meV_per_atom": 51, "band_gap_eV": 0.0, "states_at_fermi_level_per_eV_per_atom": 0.45, "unenhanced_sommerfeld_coefficient_mJ_per_K2_per_mol_of_atoms": 1.06, "density_g_per_cm3": 4.2, "volume_Å3_per_atom": 14.88, "magnetic_order": "ferromagnetic", "kind_of_order_is_decided_in_this_method": true, "net_moment_μB_per_formula_unit": 5.0, "dimensions_of_bonding": 3, "is_polar": false, "nearest_neighbours_Å": {"Ni–F": 1.93, "Rh–F": 1.95, "Rb–F": 2.98}, "neighbours": {"Rb": "15 F at 2.98 to 3.61 Å [3 more F at 3.96 Å]", "Ni": "6 F (4 at 1.93 and 2 at 2.03 Å) [NiF₆ octahedron, angles 86 to 94°]", "Rh": "6 F at 1.95 Å [RhF₆ octahedron, angles 85 to 95°]", "F1": "1 Rh at 1.95 Å, 1 Ni at 2.03 Å (Rh–F–Ni 133°) and 3 Rb (1 at 3.20 and 2 at 3.61 Å)", "F2": "2 Ni at 1.93 Å (136° apart) and 2 Rb at 2.98 and 3.48 Å"}, "shortest_distances_of_other_pairs_Å": {"Ni–Ni": 3.58, "Ni–Rh": 3.65}, "lowest_mixture_of_other_formulas": [{"formula": "NiF2", "space_group": "P4_2/mnm", "share_of_atoms": 0.5, "formation_energy_eV_per_atom": -2.309, "structure_is_from": "the Materials Project"}, {"formula": "Rb2RhF6", "space_group": "P-3m1", "share_of_atoms": 0.5, "formation_energy_eV_per_atom": -2.477, "structure_is_from": "the Materials Project"}], "energy_above_that_mixture_meV_per_atom": 51}, "notes_on_the_results": {"notes": ["Through its 6 F, Ni shares corners with 4 Ni (Ni–F–Ni 136°) and 2 Rh. Through its 6 F, Rh shares corners with 6 Ni. That count leaves out Rb.", "Occupations of the d shells' natural orbitals, out of 1 for each spin, with U = 2.4 eV on Ni: Ni, majority 1.00 × 3, 0.99, 0.92 and minority 1.00 × 3, 0.13, 0.10.", "The electrons with a U may settle in several states, and this is the lowest that a search found in this cell.", "Its Fermi level lies about 0.4 eV below a gap of about 2.1 eV, with 1 hole between them for every 18 atoms.", "The crystal comes out as a metal with its U, which suits insulators: a U favours moments, and an order of charges or orbitals that would open a gap can be missed."]}, "run_times": {"relaxation_and_ground_state": ["The learned potential PET-OMat, first guess at the structure, which DFT may not use (18 atoms): 9 s on 4 vCPUs (AMD EPYC).", "r²SCAN+U single point, 3 runs (18 atoms, spin-polarised): from 47 s to 69 s (both of those: 50 k-points) on 4 vCPUs (Intel Xeon), summing to 2.8 min.", "r²SCAN+U single point, 5 runs (spin-polarised): from 32 s (36 atoms, 32 k-points, light settings) to 4.8 min (36 atoms, 196 k-points) on 16 vCPUs (Intel Xeon), summing to 9.6 min.", "r²SCAN+U search for the lowest filling of the orbitals, 2 runs (18 atoms, 2×2×2 k-mesh, spin-polarised, light settings): 17 s to 6.7 min each on 4 vCPUs (Intel Xeon).", "r²SCAN+U relaxation (18 atoms, 5×5×5 k-mesh, spin-polarised, 7 steps): 1.9 min on 16 vCPUs (Intel Xeon).", "r²SCAN+U single point, 4 runs (18 atoms, light settings): from 12 s (4×4×4 k-mesh) to 21 s (4×4×4 k-mesh, spin-polarised) on 4 vCPUs (Intel Xeon), summing to 62 s.", "r²SCAN+U single point, 8 runs (spin-polarised): from 14 s (18 atoms, 4×4×4 k-mesh, light settings) to 48 s (36 atoms, 32 k-points, light settings) on 16 vCPUs (Intel Xeon), summing to 4.2 min.", "r²SCAN+U relaxation (18 atoms, 162 k-points, spin-polarised, 5 steps): 39 s on 16 vCPUs (Intel Xeon).", "r²SCAN+U single point with band energies, 2 runs (18 atoms, 392 k-points, spin-polarised): 24 s (bands at 21 k-points) and 51 s (bands at 101 k-points) on 16 vCPUs (Intel Xeon).", "Together these used 5.4 vCPU-hours."]}}